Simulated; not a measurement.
{"material": "amorphous Sc₀.₆Si₀.₄O₁.₇ on GaN", "family": "amorphous insulators on GaN and silicon carbide", "design": {"channel": "GaN", "host": "Sc", "guest": "Si", "share": 0.4, "nitrogen": 0}, "what": "one cell of amorphous Sc₀.₆Si₀.₄O₁.₇", "formula": "Sc24O68Si16", "method": "Quenched from the melt with the learned potential PET-MAD, which also gave the vibrations, and relaxed with its cell in r²SCAN (our DFT code). The gap with vibrations is from one snapshot, so its difference from the gap at rest is noisy. A gap is at Γ. It passes over one filled level for every 20 anions, and up to as many empty ones that are spread over fewer than ten atoms. The optical permittivity is from r²SCAN in VASP.", "check_against_measurements": {"summary": "Barriers for holes were compared with 18 photoemission values from three groups, mostly of simple oxides on GaN. A change of insulator within one group's values was 0.63 eV off, against 1.03 eV for predicting no change, but among the metal oxides alone it was hardly better than predicting no change. Barriers for electrons failed the same check (1.6 eV off, no better than no change), and oxynitrides, the interface's own dipole and the other properties are unchecked.", "properties": {"barrier for holes": {"bar": "missed, with an error in a change of 0.63 eV, where 0.5 was allowed and predicting no change gives 1.03", "least_change_taken_as_resolved": "0.65 eV"}}, "failed": {"barrier for electrons": "an error in a change of 1.63 eV, against a bar of 0.50 and 1.60 for predicting no change"}}, "known_limit": "Against 12 measured cases on GaN and SiC, ten of this method's conduction edges were within about 0.8 eV, as often high as low. MgO's was about 3 eV too low, and that of an oxide of Al and Ti 1.5 eV too high. So a change in the barrier for electrons between insulators was no better than predicting none.", "caveats": ["By our own rule, a cell is partly crystallised if its cations' strongest Bragg peak is over half a perfect crystal's. Glassy ones have 0.15 to 0.4 of it, and some lie between.", "The hybrid's gaps of these glasses can miss those of real films by about 2 eV either way. Silica's is 9.9 eV against a measured 8.9 (Afanas'ev and Stesmans, 2000), and MgO's barriers on GaN are 2.3 eV for holes and 0.1 for electrons, against a measured 1.2 and 2.8 (Supardan and colleagues, 2019)."], "quench_ps": 14.4, "partly_crystallised": false, "density_g_cm3": 3.165, "optical_permittivity_zz": 3.3, "gap_ev": {"r2scan": 4.888, "hse06": 5.98, "dielectric_dependent_pbe0": 7.293, "dielectric_dependent_pbe0_with_vibrations": 7.191}, "cations": {"Sc": {"anions_around": 6.042, "median_bond_angstrom": 2.11}, "Si": {"anions_around": 4.0, "median_bond_angstrom": 1.625}}, "largest_force_left_ev_angstrom": 0.027, "structure_from_learned_potential": {"lattice_angstrom": [[11.132, 0.0, 0.0], [0.0, 11.132, 0.0], [0.0, 0.0, 11.132]], "sites_fractional": [["Si", 0.8954, 0.302, 0.4148], ["O", 0.5971, 0.7926, 0.5063], ["O", 0.8764, 0.9411, 0.9951], ["Si", 0.7773, 0.084, 0.5344], ["Sc", 0.0249, 0.0341, 0.4343], ["Si", 0.5464, 0.9024, 0.9207], ["O", 0.1531, 0.5399, 0.5325], ["Sc", 0.2606, 0.8688, 0.3645], ["Sc", 0.389, 0.2807, 0.5453], ["O", 0.3861, 0.1104, 0.4707], ["Sc", 0.07, 0.7156, 0.518], ["O", 0.3013, 0.549, 0.229], ["O", 0.7766, 0.3651, 0.3597], ["Sc", 0.6777, 0.4566, 0.0419], ["Sc", 0.0901, 0.973, 0.1639], ["Sc", 0.6465, 0.6968, 0.1382], ["Si", 0.6294, 0.6677, 0.8148], ["O", 0.6573, 0.1063, 0.4549], ["Sc", 0.7146, 0.9886, 0.1411], ["O", 0.4899, 0.4022, 0.7903], ["O", 0.5462, 0.7926, 0.8223], ["O", 0.3132, 0.7093, 0.6993], ["O", 0.6055, 0.8515, 0.0419], ["Si", 0.4602, 0.1665, 0.0988], ["O", 0.2013, 0.7345, 0.9052], ["O", 0.6307, 0.6068, 0.9469], ["Sc", 0.2563, 0.0459, 0.9045], ["O", 0.5544, 0.0587, 0.0921], ["O", 0.972, 0.4102, 0.4694], ["O", 0.5424, 0.1853, 0.7551], ["O", 0.746, 0.3743, 0.7023], ["O", 0.1227, 0.9883, 0.9844], ["O", 0.9066, 0.6907, 0.972], ["O", 0.1923, 0.6988, 0.3786], ["Si", 0.9059, 0.8099, 0.0553], ["O", 0.0301, 0.8008, 0.1298], ["O", 0.6869, 0.5602, 0.499], ["O", 0.3689, 0.8755, 0.5142], ["O", 0.2153, 0.509, 0.8292], ["Sc", 0.6289, 0.2511, 0.3455], ["O", 0.2937, 0.1874, 0.6837], ["O", 0.663, 0.9341, 0.2999], ["O", 0.4838, 0.2346, 0.2278], ["Si", 0.1471, 0.2057, 0.6919], ["Sc", 0.9167, 0.638, 0.7956], ["O", 0.9615, 0.5358, 0.662], ["O", 0.6848, 0.6863, 0.3192], ["Si", 0.4101, 0.5823, 0.1389], ["O", 0.9666, 0.2329, 0.3076], ["Sc", 0.973, 0.0918, 0.9278], ["O", 0.74, 0.0797, 0.6738], ["O", 0.1193, 0.157, 0.8263], ["Sc", 0.2699, 0.0124, 0.5907], ["O", 0.8522, 0.4684, 0.8981], ["O", 0.7725, 0.5573, 0.1495], ["Si", 0.6, 0.6614, 0.4377], ["O", 0.4626, 0.2503, 0.9774], ["O", 0.6325, 0.0032, 0.8629], ["O", 0.354, 0.5819, 0.002], ["O", 0.7996, 0.8064, 0.1584], ["O", 0.1292, 0.8965, 0.4976], ["O", 0.239, 0.9248, 0.7545], ["Sc", 0.306, 0.5227, 0.4183], ["O", 0.3798, 0.4584, 0.5826], ["O", 0.9892, 0.5636, 0.2434], ["O", 0.2987, 0.3252, 0.396], ["O", 0.6734, 0.3164, 0.9155], ["O", 0.9127, 0.7074, 0.429], ["Sc", 0.8353, 0.5628, 0.3431], ["Sc", 0.3169, 0.1626, 0.3106], ["Sc", 0.1372, 0.6659, 0.2065], ["Si", 0.0506, 0.4536, 0.5878], ["O", 0.5342, 0.5039, 0.1418], ["O", 0.5221, 0.9755, 0.6501], ["Sc", 0.3665, 0.5295, 0.7386], ["Si", 0.8942, 0.2224, 0.1754], ["O", 0.1068, 0.1137, 0.5852], ["Sc", 0.4081, 0.8967, 0.1337], ["O", 0.3241, 0.111, 0.1055], ["Sc", 0.5274, 0.9641, 0.4343], ["O", 0.544, 0.6105, 0.7077], ["O", 0.8529, 0.9664, 0.4986], ["O", 0.1186, 0.562, 0.0452], ["Sc", 0.9399, 0.5166, 0.0747], ["Si", 0.2011, 0.7809, 0.766], ["O", 0.8746, 0.3494, 0.1098], ["Sc", 0.6106, 0.4467, 0.6146], ["O", 0.1009, 0.3385, 0.6602], ["O", 0.8717, 0.1951, 0.5115], ["O", 0.7623, 0.1618, 0.2015], ["O", 0.0699, 0.7487, 0.709], ["O", 0.4628, 0.6194, 0.4224], ["O", 0.5591, 0.3222, 0.4923], ["O", 0.2415, 0.844, 0.1835], ["Si", 0.8034, 0.3445, 0.8317], ["O", 0.4073, 0.9374, 0.9431], ["O", 0.9863, 0.1377, 0.1007], ["O", 0.4136, 0.9635, 0.2962], ["Sc", 0.819, 0.8496, 0.3527], ["Si", 0.6089, 0.0583, 0.7306], ["Sc", 0.4698, 0.7929, 0.6401], ["O", 0.461, 0.7191, 0.1637], ["O", 0.758, 0.6961, 0.7601], ["O", 0.8813, 0.2263, 0.8521], ["Si", 0.2183, 0.5927, 0.9454], ["O", 0.174, 0.0479, 0.319], ["O", 0.9499, 0.9589, 0.2873], ["Si", 0.5388, 0.2874, 0.8585]]}, "structure_after_r2scan": {"lattice_angstrom": [[10.941, 0.058, -0.063], [0.058, 11.132, 0.21], [-0.063, 0.21, 11.275]], "sites_fractional": [["Si", 0.8965, 0.3045, 0.4103], ["O", 0.6025, 0.7927, 0.5072], ["O", 0.8726, 0.9456, 0.9974], ["Si", 0.7789, 0.0825, 0.532], ["Sc", 0.0263, 0.0315, 0.4307], ["Si", 0.5471, 0.899, 0.9202], ["O", 0.1576, 0.5365, 0.5402], ["Sc", 0.2641, 0.8647, 0.3671], ["Sc", 0.389, 0.2779, 0.5413], ["O", 0.3869, 0.1111, 0.4657], ["Sc", 0.0711, 0.7122, 0.5233], ["O", 0.3009, 0.5501, 0.2318], ["O", 0.7749, 0.3694, 0.3544], ["Sc", 0.6782, 0.4486, 0.0569], ["Sc", 0.0933, 0.9749, 0.1634], ["Sc", 0.6494, 0.6959, 0.1385], ["Si", 0.6261, 0.6615, 0.8207], ["O", 0.6574, 0.1055, 0.451], ["Sc", 0.7172, 0.9907, 0.1415], ["O", 0.4788, 0.4, 0.79], ["O", 0.5417, 0.7882, 0.8283], ["O", 0.3113, 0.7104, 0.694], ["O", 0.6082, 0.852, 0.0431], ["Si", 0.456, 0.1655, 0.101], ["O", 0.2113, 0.735, 0.9044], ["O", 0.6302, 0.598, 0.9519], ["Sc", 0.2536, 0.0418, 0.8925], ["O", 0.5514, 0.0568, 0.0962], ["O", 0.9711, 0.4121, 0.4673], ["O", 0.5492, 0.1879, 0.7606], ["O", 0.7419, 0.3826, 0.7074], ["O", 0.1238, 0.9926, 0.9859], ["O", 0.9043, 0.6955, 0.9722], ["O", 0.1919, 0.6953, 0.3813], ["Si", 0.9052, 0.8115, 0.055], ["O", 0.0331, 0.8037, 0.1269], ["O", 0.6857, 0.5592, 0.5009], ["O", 0.3737, 0.8763, 0.5156], ["O", 0.2117, 0.5123, 0.8326], ["Sc", 0.626, 0.2555, 0.345], ["O", 0.2935, 0.1822, 0.6815], ["O", 0.6654, 0.9344, 0.2989], ["O", 0.481, 0.2339, 0.2261], ["Si", 0.1436, 0.2007, 0.6836], ["Sc", 0.9175, 0.6353, 0.7961], ["O", 0.9587, 0.5429, 0.6544], ["O", 0.6854, 0.6878, 0.3196], ["Si", 0.412, 0.5779, 0.1421], ["O", 0.9676, 0.2398, 0.3031], ["Sc", 0.9695, 0.0933, 0.929], ["O", 0.7424, 0.0781, 0.6699], ["O", 0.1105, 0.1463, 0.8136], ["Sc", 0.2743, 0.011, 0.5868], ["O", 0.8628, 0.472, 0.8944], ["O", 0.7745, 0.5592, 0.1517], ["Si", 0.6011, 0.6646, 0.4378], ["O", 0.46, 0.2474, 0.9771], ["O", 0.6372, 0.9973, 0.8615], ["O", 0.3575, 0.5707, 0.0066], ["O", 0.8027, 0.8053, 0.1611], ["O", 0.1318, 0.893, 0.4989], ["O", 0.239, 0.9236, 0.7514], ["Sc", 0.3058, 0.5261, 0.4182], ["O", 0.3892, 0.4562, 0.5781], ["O", 0.9921, 0.5615, 0.2416], ["O", 0.2949, 0.328, 0.3957], ["O", 0.6716, 0.3256, 0.9193], ["O", 0.9179, 0.704, 0.4262], ["Sc", 0.8386, 0.5631, 0.341], ["Sc", 0.3117, 0.1684, 0.309], ["Sc", 0.1392, 0.6675, 0.2078], ["Si", 0.0462, 0.4545, 0.5873], ["O", 0.5362, 0.4959, 0.1554], ["O", 0.5202, 0.9789, 0.6544], ["Sc", 0.3575, 0.5277, 0.7301], ["Si", 0.8911, 0.2256, 0.1738], ["O", 0.1086, 0.1157, 0.5742], ["Sc", 0.41, 0.898, 0.1355], ["O", 0.3191, 0.1116, 0.1135], ["Sc", 0.5313, 0.9634, 0.431], ["O", 0.5401, 0.6097, 0.7123], ["O", 0.8551, 0.9648, 0.4976], ["O", 0.1206, 0.5665, 0.0469], ["Sc", 0.9412, 0.5216, 0.0741], ["Si", 0.2024, 0.7801, 0.7654], ["O", 0.864, 0.3537, 0.1064], ["Sc", 0.6022, 0.4471, 0.6126], ["O", 0.0948, 0.3359, 0.6603], ["O", 0.8722, 0.195, 0.506], ["O", 0.7588, 0.1651, 0.2029], ["O", 0.068, 0.7485, 0.713], ["O", 0.4608, 0.6284, 0.4204], ["O", 0.561, 0.3198, 0.4915], ["O", 0.2427, 0.8445, 0.1881], ["Si", 0.8022, 0.3523, 0.8352], ["O", 0.408, 0.9416, 0.9437], ["O", 0.9831, 0.1421, 0.1], ["O", 0.4165, 0.9556, 0.2972], ["Sc", 0.8215, 0.8488, 0.3535], ["Si", 0.6113, 0.0593, 0.7317], ["Sc", 0.476, 0.7935, 0.6427], ["O", 0.4613, 0.7151, 0.1576], ["O", 0.7547, 0.695, 0.7643], ["O", 0.8767, 0.2299, 0.8563], ["Si", 0.222, 0.5917, 0.9474], ["O", 0.1752, 0.0455, 0.3186], ["O", 0.9503, 0.9599, 0.285], ["Si", 0.5375, 0.2887, 0.8607]]}, "run_times": ["r²SCAN and HSE06 on the channel's crystal in our DFT code (4 atoms): 11 s on 16 vCPUs (Intel Xeon).", "melt, quench and vibrations of the glass with PET-MAD, 6 runs (108 atoms): 976 to 2,361 s each on 4 vCPUs (AMD EPYC, Intel Xeon).", "r²SCAN relaxation of the glass in our DFT code, 6 runs (108 atoms): 105 to 557 s each on 16 vCPUs (AMD EPYC, Intel Xeon).", "levels of the glass in our DFT code, once with HSE06 and twice with dielectric-dependent PBE0, 6 runs (108 atoms): 223 to 431 s each on 16 vCPUs (AMD EPYC).", "melt and quench of the insulator on the channel with PET-MAD, 10 runs (293 atoms): 768 to 1,494 s each on 16 vCPUs (AMD EPYC, Intel Xeon).", "r²SCAN relaxation of the stack in our DFT code, 10 runs (383 atoms): 377 to 1,167 s each on 16 vCPUs (AMD EPYC, Intel Xeon)."]}